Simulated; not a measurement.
{"formula": "Mg2Zn", "space_group": "P-62m", "property": "Bader charges", "method": {"name": "r²SCAN, with Bader's analysis of the density", "program": "our DFT code", "known_error": "In our tests on over 100 crystals, our DFT code's and VASP's mean charges of an element differed by 0.01 e in the median, and by about 0.3 e at most, in perchlorates, where our DFT code's match a calculation with all the electrons."}, "notes": ["Sites are numbered by element in the order of the structure's list, and are given only where an element's atoms differ by 0.05 e or more.", "A Bader charge is not an oxidation state: in a salt it's usually smaller, and in an alloy it also counts how the atoms share the space.", "Our own script averages the atoms' charges, and gives any maximum of the density on a bond between two like atoms of a non-metal or metalloid to those atoms.", "Electrons between the atoms, as in an electride, count as an atom's unless the density has a maximum there."], "values": {"mean_charges_e": {"Mg": 1.41, "Zn": -2.81}, "charges_of_unlike_sites_e": {"Zn1": -3.14, "Zn2": -2.65}, "mean_basin_volumes_Å3": {"Mg": 7.9, "Zn": 41.3}}, "structure": {"cell": {"a": 7.837, "c": 3.225}, "sites": [["Mg", "3f", 0.3793, 0, 0], ["Mg", "3g", 0.7173, 0, 0.5], ["Zn", "1a", 0, 0, 0], ["Zn", "2d", "1/3", "2/3", 0.5]], "relaxed_in": "r²SCAN", "starting_structure": "a calculated one from the Alexandria database"}, "ground_state": {"method": "r²SCAN", "program": "our DFT code", "energy_above_hull_meV_per_atom": 12, "magnetic_order": "none"}, "notes_on_the_results": {"notes": ["The remaining notes are on the crystal's structure and ground state.", "Another structure of this formula, one from Alexandria in space group Ibam, lies 7 meV per atom below the crystal."]}, "run_times": {"this_property": ["Our DFT code, r²SCAN single point with Bader charges (9 atoms, 784 k-points): 25 s on 4 vCPUs (AMD EPYC)."]}}